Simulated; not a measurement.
{"formula": "CsMoH2Cl8", "space_group": "P-1", "property": "electric field gradients and quadrupole couplings", "method": {"name": "r²SCAN+U+rVV10 (U = 2.7 eV on Mo)", "program": "dft", "known_error": "In our tests on 74 crystals, none a known magnet or with a U, 83 quadrupole couplings lay typically 10% from the measured ones, but small ones can be far off, and in four salts with nearly degenerate d orbitals Fe's Mössbauer splittings were mostly 1.6 to 3 times too large."}, "notes": ["The gradients are for atoms at rest. Vzz is the tensor's principal value of largest size. A coupling is the size of eQVzz/h, for the isotope's tabulated quadrupole moment Q (Stone, IAEA, INDC(NDS)-0833, 2021). A site's number counts its element's sites in the structure's order.", "The gradients are those of the magnetic state, whose order, uneven filling of the orbitals or slight distortion can give a site a gradient or an asymmetry that the structure's symmetry forbids. Where it makes a site's atoms differ, the largest is given. An NQR line leaves out the hyperfine field of that order, which would split it.", "Our tests had no ²H.", "The remaining notes are on the crystal's structure and ground state.", "r²SCAN+U+rVV10 can choose the wrong magnetic order, or give one to a crystal that really has none."], "caution": "The crystal's structure or ground state is in some doubt; see the notes after the results.", "structure": {"cell": {"a": 6.182, "b": 6.283, "c": 8.813, "alpha": 60.97, "beta": 91.52, "gamma": 81.65}, "sites": [["Cs", "1a", 0, 0, 0], ["Mo", "1b", 0, 0, 0.5], ["H", "2i", 0.3824, 0.4594, 0.7209], ["Cl", "2i", 0.2116, 0.69, 0.4574], ["Cl", "2i", 0.105, 0.3055, 0.2417], ["Cl", "2i", 0.3057, 0.0092, 0.6529], ["Cl", "2i", 0.4475, 0.3341, 0.8882]], "relaxed_in": "r²SCAN+U+rVV10 (U = 2.7 eV on Mo)", "starting_structure": "a calculated one from the Alexandria database"}, "values": {"sites": {"Cs": {"Vzz_1e21_V_per_m2": -2.39, "asymmetry": 0.3, "isotope": "133Cs", "quadrupole_coupling_size_MHz": 0.198, "highest_NQR_line_MHz": 0.042}, "Mo": {"Vzz_1e21_V_per_m2": 12.3, "asymmetry": 0.6, "isotope": "95Mo", "quadrupole_coupling_size_MHz": 6.55, "highest_NQR_line_MHz": 1.85}, "H": {"Vzz_1e21_V_per_m2": 2.13, "asymmetry": 0.01, "isotope": "2H", "quadrupole_coupling_size_MHz": 0.148, "highest_NQR_line_MHz": 0.111}, "Cl1": {"Vzz_1e21_V_per_m2": 12.0, "asymmetry": 0.2, "Vzz_axis": "towards a neighbouring Mo", "isotope": "35Cl", "quadrupole_coupling_size_MHz": 23.8, "highest_NQR_line_MHz": 12.0}, "Cl2": {"Vzz_1e21_V_per_m2": 11.8, "asymmetry": 0.33, "Vzz_axis": "towards a neighbouring Mo", "isotope": "35Cl", "quadrupole_coupling_size_MHz": 23.4, "highest_NQR_line_MHz": 11.9}, "Cl3": {"Vzz_1e21_V_per_m2": 10.2, "asymmetry": 0.16, "Vzz_axis": "towards a neighbouring Mo", "isotope": "35Cl", "quadrupole_coupling_size_MHz": 20.2, "highest_NQR_line_MHz": 10.2}, "Cl4": {"Vzz_1e21_V_per_m2": 28.4, "asymmetry": 0.07, "Vzz_axis": "towards a neighbouring H", "isotope": "35Cl", "quadrupole_coupling_size_MHz": 56.1, "highest_NQR_line_MHz": 28.1}}}, "ground_state": {"method": "r²SCAN+U+rVV10", "program": "dft", "energy_above_hull_meV_per_atom": 7, "magnetic_order": "antiferromagnetic"}, "notes_on_the_results": {"notes": ["By Löwdin's projections, Cl1's p orbital along the axis of Vzz holds 1.66 electrons, and the two across it 1.84 each on average; Cl2's p orbital along the axis of Vzz holds 1.65 electrons, and the two across it 1.83 each on average; Cl4's p orbital along the axis of Vzz holds 1.40 electrons, and the two across it 1.94 each on average. These counts move charge from anions to cations, so they compare only between sites with like neighbours, and to about 0.03 electron. In our tests such counts followed large changes of a gradient, but not always those of about 10%.", "The remaining notes are on the crystal's structure and ground state.", "The crystal's relaxation moved far from the starting structure.", "The crystal's strongest bonds, judged by their lengths, formed layers before its relaxation, and now form a three-dimensional network.", "The electrons with a U may settle in several states, and this is the lowest that a search found in this cell.", "The gap in r²SCAN+U+rVV10 may be too narrow, but a U on Mo or W can also open a gap in a crystal that is really a metal."]}, "run_times": {"this_property": ["r²SCAN+U+rVV10 single point with electric field gradients (24 atoms, 72 k-points, spin-polarised): 64 s on 16 vCPUs (Intel Xeon).", "r²SCAN+U+rVV10 single point (24 atoms, 72 k-points, spin-polarised): 71 s on 16 vCPUs (Intel Xeon).", "Together these used 36 vCPU-minutes."]}}